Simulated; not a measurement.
{"series": "W adatoms on Cu(100), with a pseudomorphic cap beneath them", "what_changes": "the cap", "about": "These values are gathered from the members' own records, and the series may have further members that aren't given here. A pair of members is compared in the methods that have both. The methods disagree on it if two put it in opposite orders, each by more than any stated margin, and it's otherwise too close to tell if one is within that margin. Signs are counted likewise. A percentage is null where the mean size is within the margin. Agreement between methods doesn't show that they're right.", "quantities": [{"quantity": "barrier for hopping, in the easiest direction, in eV", "methods_and_checks": [{"for": ["none"], "about": "Plane-wave PAW in the DFT code. Sites and paths were searched on a learned potential that was corrected to each member's first method, and were converged in every semilocal one, while any hybrid's values are single points. A barrier for hopping is the highest saddle on the lowest route that was found from the adatom's lowest site to a copy of it, less that site's energy. On flat faces, mostly of metals, r²SCAN+rVV10's barriers have a median error of 26% against 87 measurements, which misses our mark of 20%."}, {"for": ["1 Zn layer"], "about": "Plane-wave PAW in the DFT code. Sites and paths were searched on a learned potential that was corrected to each member's first method, and were converged in every semilocal one, while any hybrid's values are single points. A barrier for hopping is the highest saddle on the lowest route that was found from the adatom's lowest site to a copy of it, less that site's energy. On flat faces, mostly of metals, r²SCAN+rVV10's barriers have a median error of 26% against 87 measurements, which misses our mark of 20%. No strained, capped, alloyed or partly covered metal was among them."}], "members": [{"member": "none", "note": "Its own record lists a doubt.", "r²SCAN+rVV10": 0.665, "PBEsol": 0.848, "RPBE": 0.662}, {"member": "1 Zn layer", "note": "Its own record lists a doubt, and the adatom is only metastable on the surface. A rearranged structure has an adsorption energy of -5.65 eV in r²SCAN+rVV10.", "r²SCAN+rVV10": 0.556}]}, {"quantity": "adsorption energy, in eV", "methods_and_checks": ["Plane-wave PAW in the DFT code. Sites and paths were searched on a learned potential that was corrected to each member's first method, and were converged in every semilocal one, while any hybrid's values are single points. An adsorption energy is from the clean slab and the free atom, and is negative where the atom binds. Against 26 measured adsorption energies of metal atoms, nearly all on metals, r²SCAN+rVV10's median error is 26% (0.53 eV; always guessing the measured median gives 15%), and it binds too strongly in 21. That misses our mark of 10%."], "members": [{"member": "none", "note": "Its own record lists a doubt.", "r²SCAN+rVV10": -3.526, "PBEsol": -4.151, "RPBE": -2.975}, {"member": "1 Zn layer", "note": "Its own record lists a doubt, and the adatom is only metastable on the surface. A rearranged structure has an adsorption energy of -5.65 eV in r²SCAN+rVV10.", "r²SCAN+rVV10": -3.1, "PBEsol": -3.657, "RPBE": -2.695}, {"member": "2 Zn layers", "note": "Its own record lists a doubt, and the adatom is only metastable on the surface. A rearranged structure has an adsorption energy of -6.49 eV in r²SCAN+rVV10. In r²SCAN+rVV10, PBEsol and RPBE its slab has a lower, reconstructed top layer, from which any adsorption energy counts.", "r²SCAN+rVV10": -3.763, "PBEsol": -4.541, "RPBE": -3.426}, {"member": "1 Pd layer", "note": "Its own record lists a doubt, and the adatom is only metastable on the surface. A rearranged structure has an adsorption energy of -6.88 eV in r²SCAN+rVV10. In r²SCAN+rVV10, PBEsol and RPBE its slab has a lower, reconstructed top layer, from which any adsorption energy counts.", "r²SCAN+rVV10": -4.707, "PBEsol": -5.837, "RPBE": -4.446}, {"member": "2 Pd layers", "note": "Its own record lists a doubt, and the adatom is only metastable on the surface. A rearranged structure has an adsorption energy of -8.35 eV in r²SCAN+rVV10. In r²SCAN+rVV10, PBEsol and RPBE its slab has a lower, reconstructed top layer, from which any adsorption energy counts.", "r²SCAN+rVV10": -5.686, "PBEsol": -6.743, "RPBE": -5.365}], "agreement": {"margin": 0.02, "all methods": {"on_each_member's_sign": {"agree": 5, "disagree": 0}, "on_each_pair's_order": {"agree": 10, "disagree": 0}}, "PBEsol against r²SCAN+rVV10": {"on_each_member's_sign": {"agree": 5, "disagree": 0}, "on_each_pair's_order": {"agree": 10, "disagree": 0}, "mean_difference": -0.829, "mean_absolute_difference_as_percent_of_the_mean_size": 20.0, "mean_absolute_difference_in_changes_between_members_as_percent_of_their_mean_size": 24.8}, "RPBE against r²SCAN+rVV10": {"on_each_member's_sign": {"agree": 5, "disagree": 0}, "on_each_pair's_order": {"agree": 10, "disagree": 0}, "mean_difference": 0.375, "mean_absolute_difference_as_percent_of_the_mean_size": 9.0, "mean_absolute_difference_in_changes_between_members_as_percent_of_their_mean_size": 10.5}}}]}